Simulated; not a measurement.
{"formula": "CaBi4O9", "space_group": "P2/c", "property": "Seebeck coefficient against doping and temperature", "of": {"carriers": "holes"}, "method": {"name": "Boltzmann equation at a constant relaxation time, on HSE06's bands with spin–orbit coupling, as our own script fitted them to its levels and r²SCAN's", "program": "The DFT code and BoltzTraP2 26.3.1", "known_error": "In our only tests with gaps over 1 eV in r²SCAN, on three oxides and TiCoSb, whose gaps reach 2.2 eV, it fell short of all 14 measured coefficients, typically by a third. Our checks add no k-points between the lines that a note describes, so a value can occasionally be off by several times what they show, above all where many bands cross near an edge, as in a supercell."}, "notes": ["Each mass is that of one parabolic band with as many holes and the same conductivity or Seebeck coefficient.", "The values without an axis are for grains of all orientations side by side. In so low a symmetry the axes are the conductivity's principal ones, which are found anew at each doping and temperature.", "While one sign of carrier conducts, the coefficient depends on how the relaxation time changes with energy, and not on its length. The second set of values has scattering in proportion to the density of states, which in doped crystals missed measurements by more, nearly always falling short, and sometimes had the wrong sign.", "Doping only moves the Fermi level in the static crystal's bands, which is crude at 10²¹ per cm³. Phonon drag and polarons are left out, and whether the crystal can be so doped or so heated isn't calculated.", "The remaining notes are on the crystal's structure and ground state.", "The gap in r²SCAN is typically 20 to 30% too narrow, by our tests."], "caution": "Some of these results are doubtful; see the notes after them.", "structure": {"cell": {"a": 8.248, "b": 5.712, "c": 11.406, "beta": 129.98}, "sites": [["Ca", "2e", 0, 0.2399, 0.25], ["Bi", "4g", 0.202, 0.2992, 0.0497], ["Bi", "4g", 0.3882, 0.2491, 0.8541], ["O", "2f", 0.5, 0.4274, 0.25], ["O", "4g", 0.1062, 0.4219, 0.6372], ["O", "4g", 0.1792, 0.0747, 0.1744], ["O", "4g", 0.2694, 0.047, 0.9523], ["O", "4g", 0.2896, 0.4846, 0.4449]], "relaxed_in": "r²SCAN", "starting_structure": "a calculated one from the Materials Project"}, "values": {"net_doping_per_cm3": [1e+18, 1e+19, 1e+20, 1e+21], "seebeck_coefficient_microvolt_per_K": {"300 K": [638, 440, 252, 97], "600 K": [733, 534, 338, 151], "900 K": [776, 578, 380, 186]}, "seebeck_coefficient_with_scattering_by_density_of_states_microvolt_per_K": {"300 K": [549, 352, 168, 59], "600 K": [664, 467, 273, 107], "900 K": [726, 528, 331, 149]}, "seebeck_coefficient_by_axis_microvolt_per_K": {"best conducting": {"300 K": [654, 456, 268, 106], "600 K": [746, 548, 351, 161], "900 K": [786, 588, 390, 194]}, "second": {"300 K": [637, 440, 252, 95], "600 K": [725, 527, 330, 139], "900 K": [763, 564, 366, 170]}, "third": {"300 K": [586, 388, 196, 30], "600 K": [679, 481, 285, 118], "900 K": [760, 562, 366, 196]}}, "conductivity_over_relaxation_time_1e18_per_ohm_m_s": {"300 K": [0.011, 0.11, 1.1, 9.0], "600 K": [0.0088, 0.088, 0.87, 7.7], "900 K": [0.0072, 0.072, 0.71, 6.5]}, "conductivity_over_relaxation_time_by_axis_1e18_per_ohm_m_s": {"best conducting": {"300 K": [0.016, 0.16, 1.6, 15], "600 K": [0.015, 0.15, 1.5, 14], "900 K": [0.013, 0.13, 1.3, 12]}, "second": {"300 K": [0.012, 0.12, 1.2, 9.9], "600 K": [0.0093, 0.093, 0.92, 7.9], "900 K": [0.0072, 0.072, 0.71, 6.3]}, "third": {"300 K": [0.0049, 0.048, 0.43, 1.8], "600 K": [0.0024, 0.024, 0.23, 1.5], "900 K": [0.0017, 0.016, 0.16, 1.3]}}, "fermi_level_below_the_valence_band_top_eV": {"300 K": [-0.12, -0.06, 0.0, 0.1], "600 K": [-0.31, -0.19, -0.07, 0.07], "900 K": [-0.53, -0.35, -0.17, 0.03]}, "conductivity_mass_in_electron_masses": {"300 K": [2.5, 2.6, 2.6, 3.1], "600 K": [3.2, 3.2, 3.3, 3.7], "900 K": [3.9, 3.9, 4.0, 4.4]}, "seebeck_mass_in_electron_masses": {"300 K": [3.1, 3.1, 3.2, 3.5], "600 K": [3.2, 3.2, 3.2, 3.1], "900 K": [3.0, 3.0, 3.0, 2.8]}, "highest_power_factor_over_relaxation_time_1e10_W_per_m_K2_s": {"300 K": 9.7, "600 K": 18, "900 K": 22}, "doping_at_that_power_factor_per_cm3": {"300 K": 5e+20, "600 K": 7e+20, "900 K": 1e+21}, "seebeck_coefficient_at_that_power_factor_microvolt_per_K": {"300 K": 142, "600 K": 174, "900 K": 186}, "gap_of_these_bands_eV": 2.13}, "ground_state": {"method": "r²SCAN", "program": "dft", "energy_above_hull_meV_per_atom": 26, "magnetic_order": "none"}, "notes_on_the_results": {"notes": ["The bands are r²SCAN's, corrected by a fit to HSE06's own levels at 36 k-points. Near the edges the fit misses a point that is left out of it by about 7 meV, on average.", "The bands have a gap of 2.13 eV, against a gap of 1.39 eV in r²SCAN with spin–orbit coupling.", "Within 0.3 eV of their top, the valence bands have maxima at the zone-boundary point k = (0, 0.5, 0) (one valley), at the zone-boundary point k = (0, 0.5, 0) (one valley, 0.05 eV lower), at the zone-boundary point k = (0.5, 0.5, −0.5) (one valley, 0.24 eV lower) and at a point near k = (0.48, 0.5, −0.15) (2 valleys, 0.29 eV lower). Here k is in the reciprocal axes of the conventional cell. Valleys with a barrier of under 15 meV between them count as one. Where two bands cross, the interpolation can make the crossing look like a valley.", "The sums count the calculated bands' states within 1.2 eV of the band edges, with BoltzTraP2's limit on the Fermi function's argument (fd._FD_XMAX) set to 60. For the second set, our script finds the mean squared velocity at each energy in bins of 0.005 meV, on up to eight randomly shifted k-meshes.", "BoltzTraP2 interpolated the bands from 1,174 k-points that symmetry leaves distinct, and misses further points near the edges by about 1 meV. The crystal's lattice planes lie up to 8.7 Å apart, so each k-point near a band edge was put on a line of 16 across the zone, at right angles to those planes. As a check, the sums were repeated with lines of half as many, and with a Fourier series that is smoother from one line to the next, each time with other random shifts. That changes the given tables of Seebeck coefficients and conductivities by 3% or less, with a coefficient's size taken as at least 86 μV/K and at most 500.", "The highest power factor is sought among the dopings of 10¹⁷ to 10²¹ per cm³ that give the coefficient the carriers' own sign, and leave the Fermi level within 0.5 eV of the gap. At 900 K it is still rising at one of those limits."]}, "run_times": {"this_property": ["r²SCAN+SOC single point with band energies, 8 runs (28 atoms, 24 k-points): from 24 s (bands at 23 k-points) to 47 s (bands at 50 k-points) on 16 vCPUs (AMD EPYC), summing to 4.6 min.", "Gaussian-process model of a hybrid's correction to the bands, 3 runs: 1 to 3 s each on 4 vCPUs, summing to 6 s.", "HSE06+SOC single point with band energies, 5 runs (28 atoms, 12 k-points, bands at 6 k-points, light settings): 92 s to 1.8 min each on 32 vCPUs (AMD EPYC), summing to 8.2 min.", "r²SCAN+SOC single point with band energies, 15 runs (28 atoms, 24 k-points): from 1.8 min to 3.9 min (both of those: bands at 64 k-points) on 16 vCPUs (Intel Xeon), summing to 43 min.", "BoltzTraP2, band interpolation and Boltzmann transport, 3 runs (28 atoms, 14 bands): from 12 s (1,174 irreducible k-points) to 14 s (595 irreducible k-points) on 4 vCPUs (AMD EPYC), summing to 39 s.", "BoltzTraP2, band interpolation and search for valleys (28 atoms, 14 bands, 219 irreducible k-points): 3 s on 4 vCPUs (AMD EPYC).", "Together these used 17 vCPU-hours."]}}